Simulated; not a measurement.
{"material": "amorphous Si₀.₈Y₀.₂O₁.₃₈N₀.₃₅ on GaN", "family": "amorphous insulators on GaN and silicon carbide", "design": {"channel": "GaN", "host": "Si", "guest": "Y", "share": 0.2, "nitrogen": 0.2}, "what": "one periodic stack of amorphous Si₀.₈Y₀.₂O₁.₃₈N₀.₃₅ and GaN(0001), with two interfaces", "formula": "Ga120Y9H18N137O69Si36", "method": "Quenched from the melt with the learned potential PET-MAD, and partly relaxed in r²SCAN with the channel's inner planes held. The barriers use this stack's line-up, HSE06 edges for the channel, and dielectric-dependent PBE0 edges for the vibrating glass. The channel is two mirrored halves, whose backs are capped with hydrogen and face each other across a gap.", "check_against_measurements": {"summary": "Barriers for holes were compared with 18 photoemission values from three groups, mostly of simple oxides on GaN. A change of insulator within one group's values was 0.63 eV off, against 1.03 eV for predicting no change, but among the metal oxides alone it was hardly better than predicting no change. Barriers for electrons failed the same check (1.6 eV off, no better than no change), and oxynitrides, the interface's own dipole and the other properties are unchecked.", "properties": {"barrier for holes": {"bar": "missed, with an error in a change of 0.63 eV, where 0.5 was allowed and predicting no change gives 1.03", "least_change_taken_as_resolved": "0.65 eV"}}, "failed": {"barrier for electrons": "an error in a change of 1.63 eV, against a bar of 0.50 and 1.60 for predicting no change"}}, "known_limit": "Against 12 measured cases on GaN and SiC, ten of this method's conduction edges were within about 0.8 eV, as often high as low. MgO's was about 3 eV too low, and that of an oxide of Al and Ti 1.5 eV too high. So a change in the barrier for electrons between insulators was no better than predicting none.", "caveats": ["By our own rule, a cell is partly crystallised if its cations' strongest Bragg peak is over half a perfect crystal's. Glassy ones have 0.15 to 0.4 of it, and some lie between.", "The hybrid's gaps of these glasses can miss those of real films by about 2 eV either way. Silica's is 9.9 eV against a measured 8.9 (Afanas'ev and Stesmans, 2000), and MgO's barriers on GaN are 2.3 eV for holes and 0.1 for electrons, against a measured 1.2 and 2.8 (Supardan and colleagues, 2019)."], "against_photoemission": "This very pair wasn't compared. In the check's SiO₂ on GaN, the barrier for holes is within 0.1 eV of the median of 2 series of measurements (whose values span 1.2 eV). Nitrogen moves the valence edge, and this design may miss by another amount.", "quench_ps": 13.8, "partly_crystallised": false, "strongest_bragg_peak_of_the_cations": 0.148, "barriers_ev": {"electrons": 3.664, "holes": -0.072}, "r2scan_gap_at_one_k_point_ev": 0.335, "largest_force_left_ev_angstrom": 0.078, "structure_from_learned_potential": {"lattice_angstrom": [[9.567, 5.524, 0.0], [-9.567, 5.524, 0.0], [0.0, 0.0, 46.522]], "sites_fractional": [["Ga", 0.008, 0.4987, 0.5983], ["Ga", 0.1698, 0.8305, 0.6037], ["Ga", 0.9999, 0.995, 0.6045], ["Ga", 0.1601, 0.3247, 0.5947], ["Ga", 0.3382, 0.6541, 0.6005], ["Ga", 0.3358, 0.1591, 0.6033], ["Ga", 0.5005, 0.5014, 0.6055], ["Ga", 0.6722, 0.8427, 0.6023], ["Ga", 0.4976, 0.9931, 0.603], ["Ga", 0.6602, 0.3387, 0.6018], ["Ga", 0.8396, 0.6611, 0.6027], ["Ga", 0.8304, 0.1552, 0.6059], ["N", 0.1765, 0.6684, 0.5886], ["N", 0.3342, 0.9938, 0.5882], ["N", 0.1677, 0.1599, 0.5903], ["N", 0.3298, 0.4883, 0.5868], ["N", 0.498, 0.8266, 0.5889], ["N", 0.4912, 0.3321, 0.5887], ["N", 0.6714, 0.6691, 0.5924], ["N", 0.8409, 0.001, 0.5881], ["N", 0.6654, 0.1675, 0.5925], ["N", 0.8368, 0.4964, 0.5883], ["N", 0.0013, 0.8292, 0.5899], ["N", 0.9939, 0.3238, 0.5867], ["Ga", 0.1687, 0.6685, 0.5466], ["Ga", 0.3334, 0.9988, 0.547], ["Ga", 0.1669, 0.1634, 0.5469], ["Ga", 0.3343, 0.4997, 0.5454], ["Ga", 0.4998, 0.8331, 0.5467], ["Ga", 0.4979, 0.3332, 0.5471], ["Ga", 0.6673, 0.6671, 0.5481], ["Ga", 0.8352, 0.0011, 0.547], ["Ga", 0.6671, 0.1669, 0.5483], ["Ga", 0.8332, 0.4996, 0.5464], ["Ga", 0.0003, 0.8331, 0.5476], ["Ga", 0.9976, 0.3314, 0.5455], ["N", 0.0, 0.5, 0.5335], ["N", 0.1667, 0.8333, 0.5335], ["N", 0.0, 0.0, 0.5335], ["N", 0.1667, 0.3333, 0.5335], ["N", 0.3333, 0.6667, 0.5335], ["N", 0.3333, 0.1667, 0.5335], ["N", 0.5, 0.5, 0.5335], ["N", 0.6667, 0.8333, 0.5335], ["N", 0.5, 0.0, 0.5335], ["N", 0.6667, 0.3333, 0.5335], ["N", 0.8333, 0.6667, 0.5335], ["N", 0.8333, 0.1667, 0.5335], ["Ga", 0.0, 0.5, 0.4915], ["Ga", 0.1667, 0.8333, 0.4915], ["Ga", 0.0, 0.0, 0.4915], ["Ga", 0.1667, 0.3333, 0.4915], ["Ga", 0.3333, 0.6667, 0.4915], ["Ga", 0.3333, 0.1667, 0.4915], ["Ga", 0.5, 0.5, 0.4915], ["Ga", 0.6667, 0.8333, 0.4915], ["Ga", 0.5, 0.0, 0.4915], ["Ga", 0.6667, 0.3333, 0.4915], ["Ga", 0.8333, 0.6667, 0.4915], ["Ga", 0.8333, 0.1667, 0.4915], ["N", 0.1667, 0.6667, 0.4777], ["N", 0.3333, 1.0, 0.4777], ["N", 0.1667, 0.1667, 0.4777], ["N", 0.3333, 0.5, 0.4777], ["N", 0.5, 0.8333, 0.4777], ["N", 0.5, 0.3333, 0.4777], ["N", 0.6667, 0.6667, 0.4777], ["N", 0.8333, 1.0, 0.4777], ["N", 0.6667, 0.1667, 0.4777], ["N", 0.8333, 0.5, 0.4777], ["N", 0.0, 0.8333, 0.4777], ["N", 1.0, 0.3333, 0.4777], ["Ga", 0.1667, 0.6667, 0.4356], ["Ga", 0.3333, 1.0, 0.4356], ["Ga", 0.1667, 0.1667, 0.4356], ["Ga", 0.3333, 0.5, 0.4356], ["Ga", 0.5, 0.8333, 0.4356], ["Ga", 0.5, 0.3333, 0.4356], ["Ga", 0.6667, 0.6667, 0.4356], ["Ga", 0.8333, 1.0, 0.4356], ["Ga", 0.6667, 0.1667, 0.4356], ["Ga", 0.8333, 0.5, 0.4356], ["Ga", 0.0, 0.8333, 0.4356], ["Ga", 1.0, 0.3333, 0.4356], ["N", 0.0, 0.5, 0.4219], ["N", 0.1667, 0.8333, 0.4219], ["N", 0.0, 0.0, 0.4219], ["N", 0.1667, 0.3333, 0.4219], ["N", 0.3333, 0.6667, 0.4219], ["N", 0.3333, 0.1667, 0.4219], ["N", 0.5, 0.5, 0.4219], ["N", 0.6667, 0.8333, 0.4219], ["N", 0.5, 0.0, 0.4219], ["N", 0.6667, 0.3333, 0.4219], ["N", 0.8333, 0.6667, 0.4219], ["N", 0.8333, 0.1667, 0.4219], ["Ga", 0.0, 0.5, 0.3798], ["Ga", 0.1667, 0.8333, 0.3798], ["Ga", 0.0, 0.0, 0.3798], ["Ga", 0.1667, 0.3333, 0.3798], ["Ga", 0.3333, 0.6667, 0.3798], ["Ga", 0.3333, 0.1667, 0.3798], ["Ga", 0.5, 0.5, 0.3798], ["Ga", 0.6667, 0.8333, 0.3798], ["Ga", 0.5, 0.0, 0.3798], ["Ga", 0.6667, 0.3333, 0.3798], ["Ga", 0.8333, 0.6667, 0.3798], ["Ga", 0.8333, 0.1667, 0.3798], ["N", 0.1667, 0.6667, 0.366], ["N", 0.3333, 1.0, 0.366], ["N", 0.1667, 0.1667, 0.366], ["N", 0.3333, 0.5, 0.366], ["N", 0.5, 0.8333, 0.366], ["N", 0.5, 0.3333, 0.366], ["N", 0.6667, 0.6667, 0.366], ["N", 0.8333, 1.0, 0.366], ["N", 0.6667, 0.1667, 0.366], ["N", 0.8333, 0.5, 0.366], ["N", 0.0, 0.8333, 0.366], ["N", 1.0, 0.3333, 0.366], ["H", 0.3333, 1.0, 0.3441], ["H", 0.1667, 0.1667, 0.3441], ["H", 0.3333, 0.5, 0.3441], ["H", 0.5, 0.8333, 0.3441], ["H", 0.6667, 0.6667, 0.3441], ["H", 0.6667, 0.1667, 0.3441], ["H", 0.8333, 0.5, 0.3441], ["H", 0.0, 0.8333, 0.3441], ["H", 1.0, 0.3333, 0.3441], ["Ga", 0.9966, 0.5095, 0.998], ["Ga", 0.169, 0.8379, 0.9988], ["Ga", 0.0122, 0.0022, 0.0027], ["Ga", 0.1622, 0.3301, 0.0003], ["Ga", 0.335, 0.6722, 0.0003], ["Ga", 0.3297, 0.1645, 0.0003], ["Ga", 0.4988, 0.5033, 0.0029], ["Ga", 0.6705, 0.8327, 0.9945], ["Ga", 0.5054, 0.0024, 0.0048], ["Ga", 0.6677, 0.3381, 0.0013], ["Ga", 0.8329, 0.6726, 0.0021], ["Ga", 0.836, 0.1713, 0.9956], ["N", 0.1674, 0.6692, 0.0131], ["N", 0.3345, 0.0006, 0.0137], ["N", 0.172, 0.1764, 0.0164], ["N", 0.3277, 0.5011, 0.0125], ["N", 0.5063, 0.8326, 0.0141], ["N", 0.4991, 0.3345, 0.0152], ["N", 0.6661, 0.6722, 0.0137], ["N", 0.8376, 0.0023, 0.0099], ["N", 0.6745, 0.1733, 0.0136], ["N", 0.8322, 0.504, 0.0144], ["N", 0.004, 0.8335, 0.0158], ["N", 0.9993, 0.3404, 0.0112], ["Ga", 0.1664, 0.667, 0.0553], ["Ga", 0.3321, 0.9997, 0.056], ["Ga", 0.1681, 0.1685, 0.0571], ["Ga", 0.3318, 0.4997, 0.0557], ["Ga", 0.5015, 0.8319, 0.0559], ["Ga", 0.4998, 0.3329, 0.0563], ["Ga", 0.6671, 0.6686, 0.0558], ["Ga", 0.8328, 1.0, 0.0542], ["Ga", 0.6693, 0.1688, 0.0559], ["Ga", 0.8336, 0.5006, 0.0561], ["Ga", 0.0011, 0.8332, 0.0567], ["Ga", 0.9995, 0.3344, 0.0546], ["N", 0.0, 0.5, 0.0696], ["N", 0.1667, 0.8333, 0.0696], ["N", 0.0, 0.0, 0.0696], ["N", 0.1667, 0.3333, 0.0696], ["N", 0.3333, 0.6667, 0.0696], ["N", 0.3333, 0.1667, 0.0696], ["N", 0.5, 0.5, 0.0696], ["N", 0.6667, 0.8333, 0.0696], ["N", 0.5, 0.0, 0.0696], ["N", 0.6667, 0.3333, 0.0696], ["N", 0.8333, 0.6667, 0.0696], ["N", 0.8333, 0.1667, 0.0696], ["Ga", 0.0, 0.5, 0.1117], ["Ga", 0.1667, 0.8333, 0.1117], ["Ga", 0.0, 0.0, 0.1117], ["Ga", 0.1667, 0.3333, 0.1117], ["Ga", 0.3333, 0.6667, 0.1117], ["Ga", 0.3333, 0.1667, 0.1117], ["Ga", 0.5, 0.5, 0.1117], ["Ga", 0.6667, 0.8333, 0.1117], ["Ga", 0.5, 0.0, 0.1117], ["Ga", 0.6667, 0.3333, 0.1117], ["Ga", 0.8333, 0.6667, 0.1117], ["Ga", 0.8333, 0.1667, 0.1117], ["N", 0.1667, 0.6667, 0.1254], ["N", 0.3333, 1.0, 0.1254], ["N", 0.1667, 0.1667, 0.1254], ["N", 0.3333, 0.5, 0.1254], ["N", 0.5, 0.8333, 0.1254], ["N", 0.5, 0.3333, 0.1254], ["N", 0.6667, 0.6667, 0.1254], ["N", 0.8333, 1.0, 0.1254], ["N", 0.6667, 0.1667, 0.1254], ["N", 0.8333, 0.5, 0.1254], ["N", 0.0, 0.8333, 0.1254], ["N", 1.0, 0.3333, 0.1254], ["Ga", 0.1667, 0.6667, 0.1675], ["Ga", 0.3333, 1.0, 0.1675], ["Ga", 0.1667, 0.1667, 0.1675], ["Ga", 0.3333, 0.5, 0.1675], ["Ga", 0.5, 0.8333, 0.1675], ["Ga", 0.5, 0.3333, 0.1675], ["Ga", 0.6667, 0.6667, 0.1675], ["Ga", 0.8333, 1.0, 0.1675], ["Ga", 0.6667, 0.1667, 0.1675], ["Ga", 0.8333, 0.5, 0.1675], ["Ga", 0.0, 0.8333, 0.1675], ["Ga", 1.0, 0.3333, 0.1675], ["N", 0.0, 0.5, 0.1812], ["N", 0.1667, 0.8333, 0.1812], ["N", 0.0, 0.0, 0.1812], ["N", 0.1667, 0.3333, 0.1812], ["N", 0.3333, 0.6667, 0.1812], ["N", 0.3333, 0.1667, 0.1812], ["N", 0.5, 0.5, 0.1812], ["N", 0.6667, 0.8333, 0.1812], ["N", 0.5, 0.0, 0.1812], ["N", 0.6667, 0.3333, 0.1812], ["N", 0.8333, 0.6667, 0.1812], ["N", 0.8333, 0.1667, 0.1812], ["Ga", 0.0, 0.5, 0.2233], ["Ga", 0.1667, 0.8333, 0.2233], ["Ga", 0.0, 0.0, 0.2233], ["Ga", 0.1667, 0.3333, 0.2233], ["Ga", 0.3333, 0.6667, 0.2233], ["Ga", 0.3333, 0.1667, 0.2233], ["Ga", 0.5, 0.5, 0.2233], ["Ga", 0.6667, 0.8333, 0.2233], ["Ga", 0.5, 0.0, 0.2233], ["Ga", 0.6667, 0.3333, 0.2233], ["Ga", 0.8333, 0.6667, 0.2233], ["Ga", 0.8333, 0.1667, 0.2233], ["N", 0.1667, 0.6667, 0.2371], ["N", 0.3333, 1.0, 0.2371], ["N", 0.1667, 0.1667, 0.2371], ["N", 0.3333, 0.5, 0.2371], ["N", 0.5, 0.8333, 0.2371], ["N", 0.5, 0.3333, 0.2371], ["N", 0.6667, 0.6667, 0.2371], ["N", 0.8333, 1.0, 0.2371], ["N", 0.6667, 0.1667, 0.2371], ["N", 0.8333, 0.5, 0.2371], ["N", 0.0, 0.8333, 0.2371], ["N", 1.0, 0.3333, 0.2371], ["H", 0.3333, 1.0, 0.259], ["H", 0.1667, 0.1667, 0.259], ["H", 0.3333, 0.5, 0.259], ["H", 0.5, 0.8333, 0.259], ["H", 0.6667, 0.6667, 0.259], ["H", 0.6667, 0.1667, 0.259], ["H", 0.8333, 0.5, 0.259], ["H", 0.0, 0.8333, 0.259], ["H", 1.0, 0.3333, 0.259], ["O", 0.8592, 0.7245, 0.9635], ["O", 0.1335, 0.8648, 0.7331], ["N", 0.6634, 0.2673, 0.8355], ["O", 0.7137, 0.511, 0.6889], ["O", 0.2947, 0.3886, 0.7364], ["O", 0.458, 0.9527, 0.6452], ["Si", 0.8862, 0.5573, 0.7766], ["O", 0.6363, 0.1828, 0.8918], ["N", 0.9919, 0.2075, 0.9016], ["O", 0.5142, 0.7154, 0.9025], ["Si", 0.994, 0.1406, 0.828], ["N", 0.0813, 0.9628, 0.8872], ["N", 0.1761, 0.8444, 0.6441], ["O", 0.8974, 0.6314, 0.6442], ["O", 0.0824, 0.4323, 0.9353], ["O", 0.8516, 0.1977, 0.9557], ["O", 0.4347, 0.587, 0.6348], ["Y", 0.1749, 0.6434, 0.9271], ["O", 0.11, 0.2447, 0.9598], ["Si", 0.9379, 0.1288, 0.7681], ["N", 0.1946, 0.764, 0.8782], ["N", 0.7733, 0.9008, 0.8971], ["O", 0.3647, 0.1293, 0.6406], ["O", 0.4758, 0.9811, 0.7757], ["Si", 0.981, 0.7054, 0.9502], ["O", 0.6449, 0.991, 0.8518], ["N", 0.2289, 0.4878, 0.7855], ["Si", 0.5139, 0.3634, 0.9534], ["O", 0.7997, 0.0482, 0.7471], ["Si", 0.5895, 0.4832, 0.8958], ["O", 0.9946, 0.9989, 0.643], ["Si", 0.7206, 0.3075, 0.8693], ["O", 0.1339, 0.1458, 0.8132], ["N", 0.4992, 0.5093, 0.8689], ["Si", 0.9527, 0.0219, 0.8954], ["Y", 0.8504, 0.1899, 0.7101], ["O", 0.6837, 0.2319, 0.7255], ["N", 0.5369, 0.3805, 0.733], ["O", 0.7003, 0.4483, 0.8778], ["O", 0.3504, 0.7136, 0.9599], ["Si", 0.9842, 0.9719, 0.6772], ["O", 0.6423, 0.7617, 0.8495], ["O", 0.9562, 0.7246, 0.7737], ["O", 0.91, 0.2174, 0.6419], ["O", 0.4604, 0.9011, 0.9183], ["O", 0.0753, 0.2958, 0.8457], ["Si", 0.7587, 0.4869, 0.6584], ["O", 0.6816, 0.6294, 0.9141], ["Si", 0.2053, 0.6379, 0.8601], ["Si", 0.6586, 0.3354, 0.7468], ["Si", 0.9525, 0.368, 0.6539], ["N", 0.3303, 0.9961, 0.6936], ["O", 0.2844, 0.5931, 0.6775], ["Si", 0.6031, 0.5236, 0.711], ["O", 0.2343, 0.1838, 0.9197], ["O", 0.5444, 0.4253, 0.8181], ["Si", 0.1847, 0.4264, 0.7524], ["N", 0.912, 0.0244, 0.8547], ["Si", 0.1242, 0.1118, 0.9454], ["O", 0.5297, 0.9951, 0.9659], ["Si", 0.0204, 0.3326, 0.8761], ["Si", 0.1214, 0.8238, 0.7673], ["Si", 0.3718, 0.3021, 0.747], ["Si", 0.6382, 0.356, 0.8092], ["Y", 0.6505, 0.0945, 0.8077], ["O", 0.7857, 0.519, 0.8048], ["O", 0.4916, 0.4872, 0.9634], ["Si", 0.2456, 0.1067, 0.8901], ["O", 0.9744, 0.5593, 0.9602], ["Si", 0.6652, 0.7696, 0.9202], ["O", 0.5141, 0.3541, 0.9181], ["Si", 0.3349, 0.916, 0.7953], ["Si", 0.1563, 0.5851, 0.794], ["Si", 0.996, 0.2668, 0.9373], ["Y", 0.324, 0.3503, 0.8301], ["Si", 0.4975, 0.6591, 0.8699], ["O", 0.4014, 0.9481, 0.8268], ["N", 0.2194, 0.7524, 0.7807], ["O", 0.1476, 0.8099, 0.9586], ["O", 0.9641, 0.814, 0.6821], ["Y", 0.4406, 0.9512, 0.8721], ["O", 0.9722, 0.0112, 0.9319], ["O", 0.3751, 0.6837, 0.8562], ["O", 0.5524, 0.7834, 0.6724], ["N", 0.6318, 0.8189, 0.9529], ["Y", 0.5224, 0.1318, 0.9313], ["O", 0.6802, 0.6649, 0.728], ["Si", 0.3254, 0.987, 0.6583], ["O", 0.2953, 0.2103, 0.8633], ["O", 0.9946, 0.5041, 0.7818], ["Y", 0.681, 0.8509, 0.7212], ["O", 0.8043, 0.4865, 0.7471], ["O", 0.0231, 0.3867, 0.6861], ["O", 0.8059, 0.3692, 0.6586], ["O", 0.6499, 0.0434, 0.6876], ["O", 0.1284, 0.0667, 0.6946], ["O", 0.865, 0.9947, 0.6918], ["O", 0.0232, 0.2794, 0.7484], ["O", 0.4894, 0.83, 0.7263], ["Y", 0.731, 0.6144, 0.8423], ["O", 0.1403, 0.5956, 0.8288], ["Si", 0.0519, 0.7941, 0.8835], ["O", 0.3958, 0.2032, 0.962], ["Si", 0.5905, 0.9394, 0.6612], ["N", 0.8835, 0.1312, 0.8014], ["O", 0.6539, 0.3538, 0.9612], ["O", 0.8866, 0.3544, 0.871], ["O", 0.0408, 0.0629, 0.7641], ["O", 0.0621, 0.4983, 0.6355], ["Si", 0.4963, 0.8517, 0.9484], ["Si", 0.1936, 0.1084, 0.7799], ["Si", 0.437, 0.6166, 0.6697], ["O", 0.6433, 0.4442, 0.6333], ["O", 0.137, 0.0285, 0.9721], ["O", 0.3586, 0.0593, 0.8978], ["O", 0.0728, 0.6423, 0.6871], ["O", 0.6844, 0.9622, 0.6328], ["N", 0.2122, 0.9689, 0.7886], ["N", 0.6195, 0.2654, 0.7795], ["Si", 0.7414, 0.9283, 0.8623], ["O", 0.9944, 0.7028, 0.915], ["O", 0.9305, 0.7162, 0.8599], ["Y", 0.4844, 0.0111, 0.7285], ["O", 0.1483, 0.4986, 0.8811], ["Si", 0.0398, 0.7405, 0.6658], ["N", 0.289, 0.13, 0.742], ["Si", 0.1454, 0.5506, 0.6963], ["Si", 0.2163, 0.0163, 0.7152], ["O", 0.166, 0.5326, 0.7294], ["O", 0.3307, 0.2768, 0.7825], ["O", 0.4883, 0.5275, 0.688]]}, "structure_after_r2scan": {"lattice_angstrom": [[9.567, 5.524, 0.0], [-9.567, 5.524, 0.0], [0.0, 0.0, 46.522]], "sites_fractional": [["Ga", 0.007, 0.4988, 0.5988], ["Ga", 0.1685, 0.8299, 0.6044], ["Ga", 0.998, 0.9945, 0.6051], ["Ga", 0.1604, 0.3251, 0.5955], ["Ga", 0.339, 0.6532, 0.6022], ["Ga", 0.3348, 0.1586, 0.6037], ["Ga", 0.5014, 0.5017, 0.606], ["Ga", 0.6703, 0.8437, 0.603], ["Ga", 0.496, 0.9922, 0.6039], ["Ga", 0.659, 0.3392, 0.6023], ["Ga", 0.8385, 0.6621, 0.6033], ["Ga", 0.829, 0.1557, 0.6065], ["N", 0.1765, 0.6675, 0.5891], ["N", 0.3332, 0.9933, 0.5885], ["N", 0.1664, 0.1592, 0.5905], ["N", 0.3305, 0.4881, 0.587], ["N", 0.4966, 0.8266, 0.589], ["N", 0.4904, 0.3312, 0.5886], ["N", 0.6706, 0.6705, 0.5925], ["N", 0.8392, 0.0015, 0.5885], ["N", 0.6636, 0.1674, 0.5926], ["N", 0.8355, 0.4969, 0.5885], ["N", 0.0004, 0.8294, 0.59], ["N", 0.9943, 0.3245, 0.5871], ["Ga", 0.1694, 0.6688, 0.5472], ["Ga", 0.3334, 0.9987, 0.5474], ["Ga", 0.1668, 0.1634, 0.5473], ["Ga", 0.3342, 0.4998, 0.5458], ["Ga", 0.4994, 0.8329, 0.5472], ["Ga", 0.4977, 0.3331, 0.5473], ["Ga", 0.6673, 0.6675, 0.5484], ["Ga", 0.8349, 0.0012, 0.5474], ["Ga", 0.6667, 0.1668, 0.5487], ["Ga", 0.8331, 0.4998, 0.5467], ["Ga", 0.0002, 0.8331, 0.5479], ["Ga", 0.9977, 0.3315, 0.5459], ["N", 0.0, 0.5, 0.5335], ["N", 0.1667, 0.8333, 0.5335], ["N", 0.0, 0.0, 0.5335], ["N", 0.1667, 0.3333, 0.5335], ["N", 0.3333, 0.6667, 0.5335], ["N", 0.3333, 0.1667, 0.5335], ["N", 0.5, 0.5, 0.5335], ["N", 0.6667, 0.8333, 0.5335], ["N", 0.5, 0.0, 0.5335], ["N", 0.6667, 0.3333, 0.5335], ["N", 0.8333, 0.6667, 0.5335], ["N", 0.8333, 0.1667, 0.5335], ["Ga", 0.0, 0.5, 0.4915], ["Ga", 0.1667, 0.8333, 0.4915], ["Ga", 0.0, 0.0, 0.4915], ["Ga", 0.1667, 0.3333, 0.4915], ["Ga", 0.3333, 0.6667, 0.4915], ["Ga", 0.3333, 0.1667, 0.4915], ["Ga", 0.5, 0.5, 0.4915], ["Ga", 0.6667, 0.8333, 0.4915], ["Ga", 0.5, 0.0, 0.4915], ["Ga", 0.6667, 0.3333, 0.4915], ["Ga", 0.8333, 0.6667, 0.4915], ["Ga", 0.8333, 0.1667, 0.4915], ["N", 0.1667, 0.6667, 0.4777], ["N", 0.3333, 1.0, 0.4777], ["N", 0.1667, 0.1667, 0.4777], ["N", 0.3333, 0.5, 0.4777], ["N", 0.5, 0.8333, 0.4777], ["N", 0.5, 0.3333, 0.4777], ["N", 0.6667, 0.6667, 0.4777], ["N", 0.8333, 1.0, 0.4777], ["N", 0.6667, 0.1667, 0.4777], ["N", 0.8333, 0.5, 0.4777], ["N", 0.0, 0.8333, 0.4777], ["N", 1.0, 0.3333, 0.4777], ["Ga", 0.1667, 0.6667, 0.4356], ["Ga", 0.3333, 1.0, 0.4356], ["Ga", 0.1667, 0.1667, 0.4356], ["Ga", 0.3333, 0.5, 0.4356], ["Ga", 0.5, 0.8333, 0.4356], ["Ga", 0.5, 0.3333, 0.4356], ["Ga", 0.6667, 0.6667, 0.4356], ["Ga", 0.8333, 1.0, 0.4356], ["Ga", 0.6667, 0.1667, 0.4356], ["Ga", 0.8333, 0.5, 0.4356], ["Ga", 0.0, 0.8333, 0.4356], ["Ga", 1.0, 0.3333, 0.4356], ["N", 0.0, 0.5, 0.4219], ["N", 0.1667, 0.8333, 0.4219], ["N", 0.0, 0.0, 0.4219], ["N", 0.1667, 0.3333, 0.4219], ["N", 0.3333, 0.6667, 0.4219], ["N", 0.3333, 0.1667, 0.4219], ["N", 0.5, 0.5, 0.4219], ["N", 0.6667, 0.8333, 0.4219], ["N", 0.5, 0.0, 0.4219], ["N", 0.6667, 0.3333, 0.4219], ["N", 0.8333, 0.6667, 0.4219], ["N", 0.8333, 0.1667, 0.4219], ["Ga", 0.0, 0.5, 0.3798], ["Ga", 0.1667, 0.8333, 0.3798], ["Ga", 0.0, 0.0, 0.3798], ["Ga", 0.1667, 0.3333, 0.3798], ["Ga", 0.3333, 0.6667, 0.3798], ["Ga", 0.3333, 0.1667, 0.3798], ["Ga", 0.5, 0.5, 0.3798], ["Ga", 0.6667, 0.8333, 0.3798], ["Ga", 0.5, 0.0, 0.3798], ["Ga", 0.6667, 0.3333, 0.3798], ["Ga", 0.8333, 0.6667, 0.3798], ["Ga", 0.8333, 0.1667, 0.3798], ["N", 0.1667, 0.6667, 0.366], ["N", 0.3333, 1.0, 0.366], ["N", 0.1667, 0.1667, 0.366], ["N", 0.3333, 0.5, 0.366], ["N", 0.5, 0.8333, 0.366], ["N", 0.5, 0.3333, 0.366], ["N", 0.6667, 0.6667, 0.366], ["N", 0.8333, 1.0, 0.366], ["N", 0.6667, 0.1667, 0.366], ["N", 0.8333, 0.5, 0.366], ["N", 0.0, 0.8333, 0.366], ["N", 1.0, 0.3333, 0.366], ["H", 0.3333, 1.0, 0.3441], ["H", 0.1667, 0.1667, 0.3441], ["H", 0.3333, 0.5, 0.3441], ["H", 0.5, 0.8333, 0.3441], ["H", 0.6667, 0.6667, 0.3441], ["H", 0.6667, 0.1667, 0.3441], ["H", 0.8333, 0.5, 0.3441], ["H", 0.0, 0.8333, 0.3441], ["H", 1.0, 0.3333, 0.3441], ["Ga", 0.9961, 0.5096, 0.9977], ["Ga", 0.167, 0.8377, 0.9987], ["Ga", 0.0113, 0.0025, 0.0025], ["Ga", 0.1616, 0.3304, 0.0], ["Ga", 0.3338, 0.6726, 0.0003], ["Ga", 0.3289, 0.1648, 0.0002], ["Ga", 0.4978, 0.5028, 0.0029], ["Ga", 0.6686, 0.8327, 0.9945], ["Ga", 0.505, 0.0031, 0.0044], ["Ga", 0.667, 0.3389, 0.0012], ["Ga", 0.8321, 0.6724, 0.0019], ["Ga", 0.836, 0.1728, 0.9959], ["N", 0.1665, 0.6696, 0.0132], ["N", 0.3337, 0.0006, 0.0137], ["N", 0.1714, 0.1768, 0.0165], ["N", 0.3273, 0.5016, 0.0127], ["N", 0.5056, 0.8333, 0.0143], ["N", 0.4985, 0.3346, 0.0155], ["N", 0.6654, 0.6722, 0.0137], ["N", 0.837, 0.0028, 0.0101], ["N", 0.6739, 0.174, 0.0137], ["N", 0.8318, 0.5045, 0.0145], ["N", 0.0028, 0.8339, 0.0159], ["N", 0.9996, 0.3415, 0.0116], ["Ga", 0.1661, 0.6669, 0.055], ["Ga", 0.332, 0.9997, 0.0558], ["Ga", 0.1681, 0.1686, 0.057], ["Ga", 0.3314, 0.4997, 0.0554], ["Ga", 0.5014, 0.8321, 0.0557], ["Ga", 0.4998, 0.333, 0.0563], ["Ga", 0.667, 0.6687, 0.0556], ["Ga", 0.8326, 1.0, 0.0539], ["Ga", 0.6692, 0.1689, 0.0557], ["Ga", 0.8335, 0.5006, 0.0558], ["Ga", 0.001, 0.8331, 0.0566], ["Ga", 0.9997, 0.3348, 0.0544], ["N", 0.0, 0.5, 0.0696], ["N", 0.1667, 0.8333, 0.0696], ["N", 0.0, 0.0, 0.0696], ["N", 0.1667, 0.3333, 0.0696], ["N", 0.3333, 0.6667, 0.0696], ["N", 0.3333, 0.1667, 0.0696], ["N", 0.5, 0.5, 0.0696], ["N", 0.6667, 0.8333, 0.0696], ["N", 0.5, 0.0, 0.0696], ["N", 0.6667, 0.3333, 0.0696], ["N", 0.8333, 0.6667, 0.0696], ["N", 0.8333, 0.1667, 0.0696], ["Ga", 0.0, 0.5, 0.1117], ["Ga", 0.1667, 0.8333, 0.1117], ["Ga", 0.0, 0.0, 0.1117], ["Ga", 0.1667, 0.3333, 0.1117], ["Ga", 0.3333, 0.6667, 0.1117], ["Ga", 0.3333, 0.1667, 0.1117], ["Ga", 0.5, 0.5, 0.1117], ["Ga", 0.6667, 0.8333, 0.1117], ["Ga", 0.5, 0.0, 0.1117], ["Ga", 0.6667, 0.3333, 0.1117], ["Ga", 0.8333, 0.6667, 0.1117], ["Ga", 0.8333, 0.1667, 0.1117], ["N", 0.1667, 0.6667, 0.1254], ["N", 0.3333, 1.0, 0.1254], ["N", 0.1667, 0.1667, 0.1254], ["N", 0.3333, 0.5, 0.1254], ["N", 0.5, 0.8333, 0.1254], ["N", 0.5, 0.3333, 0.1254], ["N", 0.6667, 0.6667, 0.1254], ["N", 0.8333, 1.0, 0.1254], ["N", 0.6667, 0.1667, 0.1254], ["N", 0.8333, 0.5, 0.1254], ["N", 0.0, 0.8333, 0.1254], ["N", 1.0, 0.3333, 0.1254], ["Ga", 0.1667, 0.6667, 0.1675], ["Ga", 0.3333, 1.0, 0.1675], ["Ga", 0.1667, 0.1667, 0.1675], ["Ga", 0.3333, 0.5, 0.1675], ["Ga", 0.5, 0.8333, 0.1675], ["Ga", 0.5, 0.3333, 0.1675], ["Ga", 0.6667, 0.6667, 0.1675], ["Ga", 0.8333, 1.0, 0.1675], ["Ga", 0.6667, 0.1667, 0.1675], ["Ga", 0.8333, 0.5, 0.1675], ["Ga", 0.0, 0.8333, 0.1675], ["Ga", 1.0, 0.3333, 0.1675], ["N", 0.0, 0.5, 0.1812], ["N", 0.1667, 0.8333, 0.1812], ["N", 0.0, 0.0, 0.1812], ["N", 0.1667, 0.3333, 0.1812], ["N", 0.3333, 0.6667, 0.1812], ["N", 0.3333, 0.1667, 0.1812], ["N", 0.5, 0.5, 0.1812], ["N", 0.6667, 0.8333, 0.1812], ["N", 0.5, 0.0, 0.1812], ["N", 0.6667, 0.3333, 0.1812], ["N", 0.8333, 0.6667, 0.1812], ["N", 0.8333, 0.1667, 0.1812], ["Ga", 0.0, 0.5, 0.2233], ["Ga", 0.1667, 0.8333, 0.2233], ["Ga", 0.0, 0.0, 0.2233], ["Ga", 0.1667, 0.3333, 0.2233], ["Ga", 0.3333, 0.6667, 0.2233], ["Ga", 0.3333, 0.1667, 0.2233], ["Ga", 0.5, 0.5, 0.2233], ["Ga", 0.6667, 0.8333, 0.2233], ["Ga", 0.5, 0.0, 0.2233], ["Ga", 0.6667, 0.3333, 0.2233], ["Ga", 0.8333, 0.6667, 0.2233], ["Ga", 0.8333, 0.1667, 0.2233], ["N", 0.1667, 0.6667, 0.2371], ["N", 0.3333, 1.0, 0.2371], ["N", 0.1667, 0.1667, 0.2371], ["N", 0.3333, 0.5, 0.2371], ["N", 0.5, 0.8333, 0.2371], ["N", 0.5, 0.3333, 0.2371], ["N", 0.6667, 0.6667, 0.2371], ["N", 0.8333, 1.0, 0.2371], ["N", 0.6667, 0.1667, 0.2371], ["N", 0.8333, 0.5, 0.2371], ["N", 0.0, 0.8333, 0.2371], ["N", 1.0, 0.3333, 0.2371], ["H", 0.3333, 1.0, 0.259], ["H", 0.1667, 0.1667, 0.259], ["H", 0.3333, 0.5, 0.259], ["H", 0.5, 0.8333, 0.259], ["H", 0.6667, 0.6667, 0.259], ["H", 0.6667, 0.1667, 0.259], ["H", 0.8333, 0.5, 0.259], ["H", 0.0, 0.8333, 0.259], ["H", 1.0, 0.3333, 0.259], ["O", 0.8578, 0.7245, 0.9637], ["O", 0.1255, 0.8667, 0.7336], ["N", 0.6629, 0.2676, 0.8353], ["O", 0.7071, 0.5116, 0.689], ["O", 0.2875, 0.3904, 0.7362], ["O", 0.4535, 0.9537, 0.6456], ["Si", 0.8805, 0.5592, 0.7765], ["O", 0.6334, 0.1839, 0.8917], ["N", 0.993, 0.2133, 0.9027], ["O", 0.5104, 0.7161, 0.9029], ["Si", 0.9903, 0.1434, 0.8286], ["N", 0.0777, 0.9634, 0.8881], ["N", 0.1711, 0.8461, 0.6446], ["O", 0.8913, 0.6342, 0.6445], ["O", 0.0927, 0.4389, 0.9382], ["O", 0.8545, 0.2047, 0.9566], ["O", 0.4289, 0.5926, 0.6348], ["Y", 0.1763, 0.6473, 0.9265], ["O", 0.1078, 0.2422, 0.9607], ["Si", 0.9325, 0.1328, 0.7689], ["N", 0.1899, 0.765, 0.8784], ["N", 0.7695, 0.9031, 0.8976], ["O", 0.3616, 0.1313, 0.6411], ["O", 0.4688, 0.9823, 0.776], ["Si", 0.9778, 0.7034, 0.9499], ["O", 0.6409, 0.9917, 0.852], ["N", 0.2243, 0.4915, 0.7855], ["Si", 0.5132, 0.3639, 0.953], ["O", 0.792, 0.0511, 0.7483], ["Si", 0.5862, 0.4835, 0.8955], ["O", 0.9851, 0.9967, 0.6434], ["Si", 0.7183, 0.3088, 0.8692], ["O", 0.1292, 0.1474, 0.8137], ["N", 0.4933, 0.5099, 0.8696], ["Si", 0.9491, 0.0245, 0.8957], ["Y", 0.8433, 0.1913, 0.7114], ["O", 0.6789, 0.2356, 0.7253], ["N", 0.5289, 0.3801, 0.7328], ["O", 0.6969, 0.4487, 0.8777], ["O", 0.3479, 0.7162, 0.9606], ["Si", 0.9762, 0.9719, 0.6778], ["O", 0.6382, 0.7625, 0.8501], ["O", 0.9501, 0.7267, 0.7742], ["O", 0.9039, 0.2185, 0.6426], ["O", 0.4518, 0.8981, 0.9186], ["O", 0.0727, 0.2979, 0.8464], ["Si", 0.7516, 0.4894, 0.6585], ["O", 0.6778, 0.6288, 0.9143], ["Si", 0.1994, 0.6381, 0.8603], ["Si", 0.6528, 0.3381, 0.7468], ["Si", 0.9443, 0.3691, 0.6544], ["N", 0.3233, 0.9963, 0.6941], ["O", 0.2753, 0.5911, 0.6778], ["Si", 0.5935, 0.5221, 0.7107], ["O", 0.2329, 0.183, 0.9204], ["O", 0.5392, 0.4217, 0.8192], ["Si", 0.179, 0.429, 0.7526], ["N", 0.9091, 0.0283, 0.8556], ["Si", 0.1204, 0.1097, 0.9455], ["O", 0.5308, 0.9971, 0.9658], ["Si", 0.0177, 0.3345, 0.8766], ["Si", 0.1153, 0.8261, 0.7679], ["Si", 0.3636, 0.303, 0.7469], ["Si", 0.6342, 0.3554, 0.8093], ["Y", 0.6453, 0.0938, 0.8077], ["O", 0.7797, 0.5196, 0.8047], ["O", 0.488, 0.485, 0.9638], ["Si", 0.242, 0.1064, 0.8905], ["O", 0.9698, 0.5578, 0.9605], ["Si", 0.6624, 0.7697, 0.9202], ["O", 0.5124, 0.3542, 0.9179], ["Si", 0.328, 0.9189, 0.7956], ["Si", 0.15, 0.5861, 0.7943], ["Si", 0.9992, 0.2732, 0.938], ["Y", 0.321, 0.3498, 0.8307], ["Si", 0.4931, 0.6603, 0.8702], ["O", 0.3958, 0.9521, 0.827], ["N", 0.2116, 0.7545, 0.7819], ["O", 0.144, 0.8083, 0.9589], ["O", 0.957, 0.8142, 0.6827], ["Y", 0.436, 0.9512, 0.8718], ["O", 0.9679, 0.0117, 0.9323], ["O", 0.3702, 0.686, 0.8571], ["O", 0.5432, 0.7835, 0.6735], ["N", 0.6279, 0.8172, 0.9533], ["Y", 0.5193, 0.1315, 0.9306], ["O", 0.6682, 0.6639, 0.7276], ["Si", 0.3208, 0.9886, 0.659], ["O", 0.2923, 0.2119, 0.8642], ["O", 0.9882, 0.5055, 0.782], ["Y", 0.6738, 0.8522, 0.7226], ["O", 0.7977, 0.49, 0.7471], ["O", 0.0122, 0.3884, 0.6866], ["O", 0.797, 0.3704, 0.6575], ["O", 0.6437, 0.0449, 0.688], ["O", 0.1216, 0.0672, 0.6946], ["O", 0.8566, 0.9935, 0.6924], ["O", 0.0163, 0.2823, 0.7489], ["O", 0.4835, 0.8331, 0.7273], ["Y", 0.728, 0.6162, 0.842], ["O", 0.133, 0.5918, 0.8293], ["Si", 0.0478, 0.795, 0.8833], ["O", 0.397, 0.2036, 0.9623], ["Si", 0.585, 0.9399, 0.6619], ["N", 0.8791, 0.1345, 0.8024], ["O", 0.6541, 0.3572, 0.9615], ["O", 0.8839, 0.3569, 0.8722], ["O", 0.0337, 0.0656, 0.7646], ["O", 0.0558, 0.4995, 0.6362], ["Si", 0.4939, 0.852, 0.9483], ["Si", 0.187, 0.1112, 0.7803], ["Si", 0.4288, 0.6174, 0.6701], ["O", 0.6371, 0.4486, 0.6331], ["O", 0.1361, 0.0283, 0.9723], ["O", 0.3545, 0.058, 0.8981], ["O", 0.0656, 0.6442, 0.6876], ["O", 0.6791, 0.9607, 0.6335], ["N", 0.2055, 0.9717, 0.7891], ["N", 0.614, 0.2662, 0.7793], ["Si", 0.7379, 0.9298, 0.8626], ["O", 0.9913, 0.7029, 0.915], ["O", 0.9249, 0.7172, 0.8602], ["Y", 0.4782, 0.0141, 0.7295], ["O", 0.1444, 0.501, 0.8822], ["Si", 0.0342, 0.743, 0.6664], ["N", 0.2806, 0.1309, 0.7423], ["Si", 0.1371, 0.5515, 0.6967], ["Si", 0.209, 0.017, 0.7156], ["O", 0.1588, 0.5351, 0.7297], ["O", 0.324, 0.2798, 0.7823], ["O", 0.4797, 0.5249, 0.687]]}, "definitions": "The barrier for holes is the channel's valence edge less the insulator's, and that for electrons is the insulator's conduction edge less the channel's. By our own rule, the glass's valence edge passes over one filled level for every 20 anions, which in oxides usually puts it 0.2 to 0.7 eV under the highest, and with nitrogen can put it further. Its conduction edge passes over up to as many empty levels that are spread over fewer than ten atoms.", "run_times": ["r²SCAN and HSE06 on the channel's crystal (4 atoms): 11 s on 16 vCPUs (Intel Xeon).", "melt, quench and vibrations of the glass with PET-MAD, 6 runs (109 atoms): 800 to 2,280 s each on 4 vCPUs (AMD EPYC, Intel Xeon).", "r²SCAN relaxation of the glass in the DFT code, 6 runs (109 atoms): 178 to 402 s each on 16 vCPUs (AMD EPYC).", "levels of the glass in the DFT code, once with HSE06 and twice with dielectric-dependent PBE0, 6 runs (109 atoms): 219 to 388 s each on 16 vCPUs (AMD EPYC, Intel Xeon).", "melt and quench of the insulator on the channel with PET-MAD, 10 runs (299 atoms): 759 to 1,941 s each on 16 vCPUs (AMD EPYC, Intel Xeon).", "r²SCAN relaxation of the stack in the DFT code, 10 runs (389 atoms): 534 to 835 s each on 16 vCPUs (AMD EPYC)."]}